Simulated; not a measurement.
{"material": "amorphous Ge₀.₈Mg₀.₂O₁.₈ on GaN", "family": "amorphous insulators on GaN and silicon carbide", "design": {"channel": "GaN", "host": "Ge", "guest": "Mg", "share": 0.2, "nitrogen": 0}, "what": "one periodic stack of amorphous Ge₀.₈Mg₀.₂O₁.₈ and GaN(0001), with two interfaces", "formula": "Ga120Mg9Ge36H18N120O90", "method": "Quenched from the melt with the learned potential PET-MAD, and partly relaxed in r²SCAN with the channel's inner planes held. The barriers use this stack's line-up, HSE06 edges for the channel, and dielectric-dependent PBE0 edges for the vibrating glass. The channel is two mirrored halves, whose backs are capped with hydrogen and face each other across a gap.", "check_against_measurements": {"summary": "Barriers for holes were compared with 18 photoemission values from three groups, mostly of simple oxides on GaN. A change of insulator within one group's values was 0.63 eV off, against 1.03 eV for predicting no change, but among the metal oxides alone it was hardly better than predicting no change. Barriers for electrons failed the same check (1.6 eV off, no better than no change), and oxynitrides, the interface's own dipole and the other properties are unchecked.", "properties": {"barrier for holes": {"bar": "missed, with an error in a change of 0.63 eV, where 0.5 was allowed and predicting no change gives 1.03", "least_change_taken_as_resolved": "0.65 eV"}}, "failed": {"barrier for electrons": "an error in a change of 1.63 eV, against a bar of 0.50 and 1.60 for predicting no change"}}, "known_limit": "Against 12 measured cases on GaN and SiC, ten of this method's conduction edges were within about 0.8 eV, as often high as low. MgO's was about 3 eV too low, and that of an oxide of Al and Ti 1.5 eV too high. So a change in the barrier for electrons between insulators was no better than predicting none.", "caveats": ["By our own rule, a cell is partly crystallised if its cations' strongest Bragg peak is over half a perfect crystal's. Glassy ones have 0.15 to 0.4 of it, and some lie between.", "The hybrid's gaps of these glasses can miss those of real films by about 2 eV either way. Silica's is 9.9 eV against a measured 8.9 (Afanas'ev and Stesmans, 2000), and MgO's barriers on GaN are 2.3 eV for holes and 0.1 for electrons, against a measured 1.2 and 2.8 (Supardan and colleagues, 2019)."], "quench_ps": 13.8, "partly_crystallised": false, "strongest_bragg_peak_of_the_cations": 0.194, "barriers_ev": {"electrons": 0.865, "holes": 2.067}, "r2scan_gap_at_one_k_point_ev": 2.337, "largest_force_left_ev_angstrom": 0.102, "structure_from_learned_potential": {"lattice_angstrom": [[9.567, 5.524, 0.0], [-9.567, 5.524, 0.0], [0.0, 0.0, 48.239]], "sites_fractional": [["Ga", 0.0033, 0.4982, 0.5836], ["Ga", 0.1663, 0.8296, 0.581], ["Ga", 0.0038, 0.0045, 0.5803], ["Ga", 0.1666, 0.3332, 0.5814], ["Ga", 0.3364, 0.6673, 0.5787], ["Ga", 0.3394, 0.1627, 0.5819], ["Ga", 0.4905, 0.487, 0.5811], ["Ga", 0.665, 0.8349, 0.5823], ["Ga", 0.4987, 0.9983, 0.5812], ["Ga", 0.6668, 0.3379, 0.583], ["Ga", 0.8354, 0.6699, 0.5818], ["Ga", 0.8304, 0.1656, 0.582], ["N", 0.1646, 0.6625, 0.5681], ["N", 0.3328, 0.995, 0.5678], ["N", 0.174, 0.1698, 0.5688], ["N", 0.3314, 0.4968, 0.5672], ["N", 0.5015, 0.8357, 0.5671], ["N", 0.5009, 0.3277, 0.567], ["N", 0.6618, 0.6622, 0.5705], ["N", 0.8344, 0.0, 0.5684], ["N", 0.6643, 0.1693, 0.5688], ["N", 0.838, 0.5023, 0.5698], ["N", 0.0001, 0.8349, 0.5676], ["N", 0.9984, 0.3316, 0.5688], ["Ga", 0.1654, 0.6657, 0.5278], ["Ga", 0.3334, 0.9994, 0.5277], ["Ga", 0.1683, 0.1674, 0.5281], ["Ga", 0.333, 0.4989, 0.5273], ["Ga", 0.5006, 0.8343, 0.5273], ["Ga", 0.5004, 0.3321, 0.5275], ["Ga", 0.666, 0.6661, 0.5287], ["Ga", 0.8334, 0.0001, 0.528], ["Ga", 0.6662, 0.1676, 0.5283], ["Ga", 0.8342, 0.5, 0.5287], ["Ga", 0.0, 0.8335, 0.5277], ["Ga", 0.9997, 0.3334, 0.5283], ["N", 0.0, 0.5, 0.5145], ["N", 0.1667, 0.8333, 0.5145], ["N", 0.0, 0.0, 0.5145], ["N", 0.1667, 0.3333, 0.5145], ["N", 0.3333, 0.6667, 0.5145], ["N", 0.3333, 0.1667, 0.5145], ["N", 0.5, 0.5, 0.5145], ["N", 0.6667, 0.8333, 0.5145], ["N", 0.5, 0.0, 0.5145], ["N", 0.6667, 0.3333, 0.5145], ["N", 0.8333, 0.6667, 0.5145], ["N", 0.8333, 0.1667, 0.5145], ["Ga", 0.0, 0.5, 0.474], ["Ga", 0.1667, 0.8333, 0.474], ["Ga", 0.0, 0.0, 0.474], ["Ga", 0.1667, 0.3333, 0.474], ["Ga", 0.3333, 0.6667, 0.474], ["Ga", 0.3333, 0.1667, 0.474], ["Ga", 0.5, 0.5, 0.474], ["Ga", 0.6667, 0.8333, 0.474], ["Ga", 0.5, 0.0, 0.474], ["Ga", 0.6667, 0.3333, 0.474], ["Ga", 0.8333, 0.6667, 0.474], ["Ga", 0.8333, 0.1667, 0.474], ["N", 0.1667, 0.6667, 0.4607], ["N", 0.3333, 1.0, 0.4607], ["N", 0.1667, 0.1667, 0.4607], ["N", 0.3333, 0.5, 0.4607], ["N", 0.5, 0.8333, 0.4607], ["N", 0.5, 0.3333, 0.4607], ["N", 0.6667, 0.6667, 0.4607], ["N", 0.8333, 1.0, 0.4607], ["N", 0.6667, 0.1667, 0.4607], ["N", 0.8333, 0.5, 0.4607], ["N", 0.0, 0.8333, 0.4607], ["N", 1.0, 0.3333, 0.4607], ["Ga", 0.1667, 0.6667, 0.4201], ["Ga", 0.3333, 1.0, 0.4201], ["Ga", 0.1667, 0.1667, 0.4201], ["Ga", 0.3333, 0.5, 0.4201], ["Ga", 0.5, 0.8333, 0.4201], ["Ga", 0.5, 0.3333, 0.4201], ["Ga", 0.6667, 0.6667, 0.4201], ["Ga", 0.8333, 1.0, 0.4201], ["Ga", 0.6667, 0.1667, 0.4201], ["Ga", 0.8333, 0.5, 0.4201], ["Ga", 0.0, 0.8333, 0.4201], ["Ga", 1.0, 0.3333, 0.4201], ["N", 0.0, 0.5, 0.4069], ["N", 0.1667, 0.8333, 0.4069], ["N", 0.0, 0.0, 0.4069], ["N", 0.1667, 0.3333, 0.4069], ["N", 0.3333, 0.6667, 0.4069], ["N", 0.3333, 0.1667, 0.4069], ["N", 0.5, 0.5, 0.4069], ["N", 0.6667, 0.8333, 0.4069], ["N", 0.5, 0.0, 0.4069], ["N", 0.6667, 0.3333, 0.4069], ["N", 0.8333, 0.6667, 0.4069], ["N", 0.8333, 0.1667, 0.4069], ["Ga", 0.0, 0.5, 0.3663], ["Ga", 0.1667, 0.8333, 0.3663], ["Ga", 0.0, 0.0, 0.3663], ["Ga", 0.1667, 0.3333, 0.3663], ["Ga", 0.3333, 0.6667, 0.3663], ["Ga", 0.3333, 0.1667, 0.3663], ["Ga", 0.5, 0.5, 0.3663], ["Ga", 0.6667, 0.8333, 0.3663], ["Ga", 0.5, 0.0, 0.3663], ["Ga", 0.6667, 0.3333, 0.3663], ["Ga", 0.8333, 0.6667, 0.3663], ["Ga", 0.8333, 0.1667, 0.3663], ["N", 0.1667, 0.6667, 0.353], ["N", 0.3333, 1.0, 0.353], ["N", 0.1667, 0.1667, 0.353], ["N", 0.3333, 0.5, 0.353], ["N", 0.5, 0.8333, 0.353], ["N", 0.5, 0.3333, 0.353], ["N", 0.6667, 0.6667, 0.353], ["N", 0.8333, 1.0, 0.353], ["N", 0.6667, 0.1667, 0.353], ["N", 0.8333, 0.5, 0.353], ["N", 0.0, 0.8333, 0.353], ["N", 1.0, 0.3333, 0.353], ["H", 0.3333, 1.0, 0.3319], ["H", 0.1667, 0.1667, 0.3319], ["H", 0.3333, 0.5, 0.3319], ["H", 0.5, 0.8333, 0.3319], ["H", 0.6667, 0.6667, 0.3319], ["H", 0.6667, 0.1667, 0.3319], ["H", 0.8333, 0.5, 0.3319], ["H", 0.0, 0.8333, 0.3319], ["H", 1.0, 0.3333, 0.3319], ["Ga", 0.9968, 0.4987, 0.0016], ["Ga", 0.1661, 0.8297, 0.9988], ["Ga", 0.0059, 0.0006, 0.9981], ["Ga", 0.1683, 0.3375, 0.0006], ["Ga", 0.3398, 0.6708, 0.0029], ["Ga", 0.3369, 0.1707, 0.9979], ["Ga", 0.4974, 0.4983, 0.0002], ["Ga", 0.6733, 0.8372, 0.9988], ["Ga", 0.5023, 0.003, 0.0059], ["Ga", 0.6695, 0.3401, 0.9981], ["Ga", 0.8368, 0.6704, 0.0009], ["Ga", 0.8434, 0.1684, 0.9998], ["N", 0.167, 0.6657, 0.0129], ["N", 0.3337, 0.0004, 0.0131], ["N", 0.1708, 0.1713, 0.0122], ["N", 0.3332, 0.5004, 0.015], ["N", 0.5092, 0.8409, 0.0145], ["N", 0.5018, 0.3323, 0.0129], ["N", 0.6657, 0.6668, 0.0125], ["N", 0.8408, 0.0019, 0.0136], ["N", 0.6728, 0.1716, 0.0111], ["N", 0.8329, 0.5005, 0.0143], ["N", 0.0049, 0.8361, 0.0137], ["N", 0.0021, 0.3357, 0.0141], ["Ga", 0.1663, 0.6669, 0.0537], ["Ga", 0.3316, 0.0002, 0.0539], ["Ga", 0.167, 0.167, 0.0529], ["Ga", 0.3332, 0.499, 0.0545], ["Ga", 0.5021, 0.8336, 0.0548], ["Ga", 0.4999, 0.3328, 0.0532], ["Ga", 0.6664, 0.6666, 0.0532], ["Ga", 0.835, 1.0, 0.0534], ["Ga", 0.6695, 0.1695, 0.0536], ["Ga", 0.8329, 0.5001, 0.0541], ["Ga", 0.0007, 0.8343, 0.0536], ["Ga", 0.0008, 0.3336, 0.0541], ["N", 0.0, 0.5, 0.0671], ["N", 0.1667, 0.8333, 0.0671], ["N", 0.0, 0.0, 0.0671], ["N", 0.1667, 0.3333, 0.0671], ["N", 0.3333, 0.6667, 0.0671], ["N", 0.3333, 0.1667, 0.0671], ["N", 0.5, 0.5, 0.0671], ["N", 0.6667, 0.8333, 0.0671], ["N", 0.5, 0.0, 0.0671], ["N", 0.6667, 0.3333, 0.0671], ["N", 0.8333, 0.6667, 0.0671], ["N", 0.8333, 0.1667, 0.0671], ["Ga", 0.0, 0.5, 0.1077], ["Ga", 0.1667, 0.8333, 0.1077], ["Ga", 0.0, 0.0, 0.1077], ["Ga", 0.1667, 0.3333, 0.1077], ["Ga", 0.3333, 0.6667, 0.1077], ["Ga", 0.3333, 0.1667, 0.1077], ["Ga", 0.5, 0.5, 0.1077], ["Ga", 0.6667, 0.8333, 0.1077], ["Ga", 0.5, 0.0, 0.1077], ["Ga", 0.6667, 0.3333, 0.1077], ["Ga", 0.8333, 0.6667, 0.1077], ["Ga", 0.8333, 0.1667, 0.1077], ["N", 0.1667, 0.6667, 0.121], ["N", 0.3333, 1.0, 0.121], ["N", 0.1667, 0.1667, 0.121], ["N", 0.3333, 0.5, 0.121], ["N", 0.5, 0.8333, 0.121], ["N", 0.5, 0.3333, 0.121], ["N", 0.6667, 0.6667, 0.121], ["N", 0.8333, 1.0, 0.121], ["N", 0.6667, 0.1667, 0.121], ["N", 0.8333, 0.5, 0.121], ["N", 0.0, 0.8333, 0.121], ["N", 1.0, 0.3333, 0.121], ["Ga", 0.1667, 0.6667, 0.1615], ["Ga", 0.3333, 1.0, 0.1615], ["Ga", 0.1667, 0.1667, 0.1615], ["Ga", 0.3333, 0.5, 0.1615], ["Ga", 0.5, 0.8333, 0.1615], ["Ga", 0.5, 0.3333, 0.1615], ["Ga", 0.6667, 0.6667, 0.1615], ["Ga", 0.8333, 1.0, 0.1615], ["Ga", 0.6667, 0.1667, 0.1615], ["Ga", 0.8333, 0.5, 0.1615], ["Ga", 0.0, 0.8333, 0.1615], ["Ga", 1.0, 0.3333, 0.1615], ["N", 0.0, 0.5, 0.1748], ["N", 0.1667, 0.8333, 0.1748], ["N", 0.0, 0.0, 0.1748], ["N", 0.1667, 0.3333, 0.1748], ["N", 0.3333, 0.6667, 0.1748], ["N", 0.3333, 0.1667, 0.1748], ["N", 0.5, 0.5, 0.1748], ["N", 0.6667, 0.8333, 0.1748], ["N", 0.5, 0.0, 0.1748], ["N", 0.6667, 0.3333, 0.1748], ["N", 0.8333, 0.6667, 0.1748], ["N", 0.8333, 0.1667, 0.1748], ["Ga", 0.0, 0.5, 0.2154], ["Ga", 0.1667, 0.8333, 0.2154], ["Ga", 0.0, 0.0, 0.2154], ["Ga", 0.1667, 0.3333, 0.2154], ["Ga", 0.3333, 0.6667, 0.2154], ["Ga", 0.3333, 0.1667, 0.2154], ["Ga", 0.5, 0.5, 0.2154], ["Ga", 0.6667, 0.8333, 0.2154], ["Ga", 0.5, 0.0, 0.2154], ["Ga", 0.6667, 0.3333, 0.2154], ["Ga", 0.8333, 0.6667, 0.2154], ["Ga", 0.8333, 0.1667, 0.2154], ["N", 0.1667, 0.6667, 0.2286], ["N", 0.3333, 1.0, 0.2286], ["N", 0.1667, 0.1667, 0.2286], ["N", 0.3333, 0.5, 0.2286], ["N", 0.5, 0.8333, 0.2286], ["N", 0.5, 0.3333, 0.2286], ["N", 0.6667, 0.6667, 0.2286], ["N", 0.8333, 1.0, 0.2286], ["N", 0.6667, 0.1667, 0.2286], ["N", 0.8333, 0.5, 0.2286], ["N", 0.0, 0.8333, 0.2286], ["N", 1.0, 0.3333, 0.2286], ["H", 0.3333, 1.0, 0.2498], ["H", 0.1667, 0.1667, 0.2498], ["H", 0.3333, 0.5, 0.2498], ["H", 0.5, 0.8333, 0.2498], ["H", 0.6667, 0.6667, 0.2498], ["H", 0.6667, 0.1667, 0.2498], ["H", 0.8333, 0.5, 0.2498], ["H", 0.0, 0.8333, 0.2498], ["H", 1.0, 0.3333, 0.2498], ["O", 0.1876, 0.8413, 0.9608], ["Mg", 0.498, 0.4239, 0.9263], ["Mg", 0.1946, 0.7592, 0.9194], ["O", 0.7268, 0.8647, 0.9626], ["O", 0.4376, 0.2639, 0.6625], ["O", 0.2068, 0.9617, 0.913], ["O", 0.6999, 0.5335, 0.9179], ["O", 0.7836, 0.4188, 0.8087], ["O", 0.0815, 0.9989, 0.8403], ["O", 0.291, 0.2096, 0.7348], ["O", 0.6532, 0.0428, 0.9357], ["O", 0.9931, 0.2868, 0.6691], ["Ge", 0.3752, 0.2518, 0.7001], ["O", 0.4503, 0.4351, 0.7077], ["Mg", 0.8452, 0.5273, 0.642], ["O", 0.4109, 0.5395, 0.9169], ["O", 0.896, 0.8522, 0.7586], ["Ge", 0.3981, 0.7714, 0.8112], ["O", 0.8859, 0.0122, 0.9139], ["Mg", 0.3272, 0.6238, 0.8929], ["Ge", 0.7924, 0.3695, 0.8428], ["O", 0.502, 0.0005, 0.6211], ["O", 0.1054, 0.8468, 0.7183], ["Ge", 0.4983, 0.5757, 0.7835], ["O", 0.7558, 0.6379, 0.714], ["Mg", 0.5889, 0.767, 0.8507], ["O", 0.6728, 0.3732, 0.9605], ["Ge", 0.7965, 0.0187, 0.9438], ["Ge", 0.0191, 0.8534, 0.6308], ["Ge", 0.1864, 0.9936, 0.9475], ["O", 0.7101, 0.8454, 0.7117], ["Ge", 0.5483, 0.4268, 0.6415], ["Ge", 0.0455, 0.4114, 0.9407], ["O", 0.1984, 0.417, 0.8787], ["O", 0.2196, 0.6538, 0.8167], ["Ge", 0.3786, 0.7639, 0.6975], ["O", 0.5171, 0.5857, 0.6517], ["O", 0.9528, 0.0982, 0.7107], ["O", 0.2778, 0.2934, 0.8393], ["O", 0.4538, 0.5799, 0.8644], ["O", 0.3465, 0.4729, 0.764], ["Ge", 0.0929, 0.7225, 0.7429], ["O", 0.3321, 0.1178, 0.6201], ["O", 0.321, 0.651, 0.6155], ["O", 0.7168, 0.1252, 0.7146], ["O", 0.3104, 0.9622, 0.6713], ["O", 0.4741, 0.8798, 0.7823], ["O", 0.9159, 0.7591, 0.8802], ["Ge", 0.5407, 0.9638, 0.9078], ["O", 0.4802, 0.8673, 0.8402], ["O", 0.7497, 0.9942, 0.6653], ["O", 0.4692, 0.9092, 0.7196], ["Ge", 0.1187, 0.6463, 0.8458], ["O", 0.1607, 0.3833, 0.7201], ["O", 0.6672, 0.3897, 0.62], ["Ge", 0.6579, 0.4236, 0.7878], ["Ge", 0.3629, 0.1673, 0.7633], ["O", 0.6445, 0.9315, 0.8827], ["O", 0.805, 0.8775, 0.8552], ["Mg", 0.3471, 0.1083, 0.8887], ["O", 0.6421, 0.8546, 0.619], ["O", 0.3931, 0.3069, 0.8926], ["O", 0.873, 0.6723, 0.9643], ["Ge", 0.7529, 0.7618, 0.7376], ["O", 0.2097, 0.2146, 0.6812], ["Ge", 0.0187, 0.332, 0.8771], ["O", 0.7485, 0.4674, 0.8649], ["Ge", 0.0819, 0.251, 0.6954], ["O", 0.1934, 0.6838, 0.8775], ["O", 0.2043, 0.7048, 0.6912], ["O", 0.9521, 0.3164, 0.911], ["O", 0.4621, 0.7948, 0.6653], ["O", 0.9501, 0.4593, 0.9633], ["O", 0.1711, 0.3867, 0.9618], ["O", 0.2387, 0.5084, 0.6615], ["Ge", 0.8992, 0.7343, 0.7837], ["O", 0.9633, 0.6368, 0.6754], ["O", 0.9822, 0.4407, 0.8523], ["O", 0.1909, 0.5667, 0.9289], ["Ge", 0.638, 0.205, 0.6965], ["Mg", 0.2135, 0.1912, 0.6381], ["Ge", 0.7788, 0.0209, 0.7003], ["Ge", 0.8278, 0.0036, 0.88], ["O", 0.6862, 0.518, 0.6651], ["O", 0.865, 0.6974, 0.6203], ["O", 0.7687, 0.574, 0.7686], ["O", 0.6019, 0.691, 0.7576], ["O", 0.9931, 0.4736, 0.6237], ["O", 0.5477, 0.2731, 0.7691], ["Mg", 0.5221, 0.056, 0.8508], ["Ge", 0.8535, 0.5531, 0.7038], ["O", 0.1365, 0.308, 0.6198], ["O", 0.9553, 0.5613, 0.7325], ["O", 0.4858, 0.6737, 0.8104], ["O", 0.7118, 0.1962, 0.8457], ["O", 0.364, 0.0915, 0.8467], ["Mg", 0.6041, 0.6145, 0.6877], ["Ge", 0.0863, 0.4048, 0.6419], ["O", 0.2624, 0.1483, 0.7928], ["O", 0.336, 0.1457, 0.9602], ["O", 0.1486, 0.8196, 0.6188], ["O", 0.7739, 0.377, 0.6957], ["Ge", 0.1351, 0.8176, 0.6831], ["Ge", 0.3375, 0.4768, 0.7277], ["Ge", 0.25, 0.128, 0.8288], ["O", 0.3295, 0.9979, 0.7585], ["O", 0.5951, 0.1361, 0.6624], ["Ge", 0.8282, 0.5883, 0.8916], ["O", 0.3963, 0.6925, 0.9674], ["O", 0.0462, 0.8942, 0.6658], ["O", 0.9408, 0.5721, 0.9162], ["Ge", 0.8174, 0.5211, 0.9457], ["O", 0.4451, 0.4649, 0.9639], ["O", 0.9398, 0.1646, 0.8638], ["Ge", 0.3504, 0.3997, 0.8687], ["Ge", 0.4234, 0.075, 0.6458], ["O", 0.4231, 0.3985, 0.6152], ["O", 0.0624, 0.7547, 0.7773], ["O", 0.3949, 0.8061, 0.913], ["Ge", 0.3916, 0.8865, 0.7522], ["O", 0.8012, 0.1589, 0.6192], ["O", 0.0157, 0.7115, 0.8345], ["O", 0.837, 0.7622, 0.8144], ["O", 0.0342, 0.0108, 0.6185], ["O", 0.5442, 0.4719, 0.8032], ["Ge", 0.3435, 0.5416, 0.9487], ["Ge", 0.6698, 0.0096, 0.6353], ["Ge", 0.3958, 0.6384, 0.6454], ["O", 0.8979, 0.1743, 0.963], ["O", 0.4881, 0.1892, 0.712], ["Ge", 0.9429, 0.8262, 0.8452], ["O", 0.2465, 0.7165, 0.7486], ["O", 0.0426, 0.0006, 0.9608], ["O", 0.4205, 0.6415, 0.7116], ["O", 0.5054, 0.0801, 0.891]]}, "structure_after_r2scan": {"lattice_angstrom": [[9.567, 5.524, 0.0], [-9.567, 5.524, 0.0], [0.0, 0.0, 48.239]], "sites_fractional": [["Ga", 0.0037, 0.4969, 0.583], ["Ga", 0.1633, 0.8295, 0.5816], ["Ga", 0.9984, 0.0002, 0.5793], ["Ga", 0.1669, 0.3309, 0.5816], ["Ga", 0.3346, 0.6669, 0.5783], ["Ga", 0.3356, 0.1638, 0.5825], ["Ga", 0.4932, 0.4925, 0.5802], ["Ga", 0.6629, 0.8373, 0.5828], ["Ga", 0.4963, 0.9993, 0.5816], ["Ga", 0.6649, 0.3393, 0.5838], ["Ga", 0.8328, 0.6686, 0.5812], ["Ga", 0.8286, 0.1653, 0.5826], ["N", 0.1633, 0.6635, 0.5681], ["N", 0.3301, 0.9959, 0.5684], ["N", 0.1704, 0.1667, 0.5686], ["N", 0.3299, 0.4963, 0.567], ["N", 0.4991, 0.8366, 0.5672], ["N", 0.4995, 0.3282, 0.5675], ["N", 0.6625, 0.6665, 0.5699], ["N", 0.8309, 0.0005, 0.5682], ["N", 0.6631, 0.1704, 0.5694], ["N", 0.8366, 0.5007, 0.5699], ["N", 0.9981, 0.8324, 0.5672], ["N", 0.9981, 0.3299, 0.5689], ["Ga", 0.1653, 0.6661, 0.5278], ["Ga", 0.3331, 0.9995, 0.528], ["Ga", 0.1682, 0.1673, 0.528], ["Ga", 0.3326, 0.4988, 0.5272], ["Ga", 0.5005, 0.8346, 0.5274], ["Ga", 0.5002, 0.3318, 0.5277], ["Ga", 0.6662, 0.6673, 0.5285], ["Ga", 0.8325, 0.0002, 0.5279], ["Ga", 0.6661, 0.1678, 0.5286], ["Ga", 0.8339, 0.4995, 0.5286], ["Ga", 0.0, 0.8331, 0.5274], ["Ga", 0.9996, 0.3329, 0.5283], ["N", 0.0, 0.5, 0.5145], ["N", 0.1667, 0.8333, 0.5145], ["N", 0.0, 0.0, 0.5145], ["N", 0.1667, 0.3333, 0.5145], ["N", 0.3333, 0.6667, 0.5145], ["N", 0.3333, 0.1667, 0.5145], ["N", 0.5, 0.5, 0.5145], ["N", 0.6667, 0.8333, 0.5145], ["N", 0.5, 0.0, 0.5145], ["N", 0.6667, 0.3333, 0.5145], ["N", 0.8333, 0.6667, 0.5145], ["N", 0.8333, 0.1667, 0.5145], ["Ga", 0.0, 0.5, 0.474], ["Ga", 0.1667, 0.8333, 0.474], ["Ga", 0.0, 0.0, 0.474], ["Ga", 0.1667, 0.3333, 0.474], ["Ga", 0.3333, 0.6667, 0.474], ["Ga", 0.3333, 0.1667, 0.474], ["Ga", 0.5, 0.5, 0.474], ["Ga", 0.6667, 0.8333, 0.474], ["Ga", 0.5, 0.0, 0.474], ["Ga", 0.6667, 0.3333, 0.474], ["Ga", 0.8333, 0.6667, 0.474], ["Ga", 0.8333, 0.1667, 0.474], ["N", 0.1667, 0.6667, 0.4607], ["N", 0.3333, 1.0, 0.4607], ["N", 0.1667, 0.1667, 0.4607], ["N", 0.3333, 0.5, 0.4607], ["N", 0.5, 0.8333, 0.4607], ["N", 0.5, 0.3333, 0.4607], ["N", 0.6667, 0.6667, 0.4607], ["N", 0.8333, 1.0, 0.4607], ["N", 0.6667, 0.1667, 0.4607], ["N", 0.8333, 0.5, 0.4607], ["N", 0.0, 0.8333, 0.4607], ["N", 1.0, 0.3333, 0.4607], ["Ga", 0.1667, 0.6667, 0.4201], ["Ga", 0.3333, 1.0, 0.4201], ["Ga", 0.1667, 0.1667, 0.4201], ["Ga", 0.3333, 0.5, 0.4201], ["Ga", 0.5, 0.8333, 0.4201], ["Ga", 0.5, 0.3333, 0.4201], ["Ga", 0.6667, 0.6667, 0.4201], ["Ga", 0.8333, 1.0, 0.4201], ["Ga", 0.6667, 0.1667, 0.4201], ["Ga", 0.8333, 0.5, 0.4201], ["Ga", 0.0, 0.8333, 0.4201], ["Ga", 1.0, 0.3333, 0.4201], ["N", 0.0, 0.5, 0.4069], ["N", 0.1667, 0.8333, 0.4069], ["N", 0.0, 0.0, 0.4069], ["N", 0.1667, 0.3333, 0.4069], ["N", 0.3333, 0.6667, 0.4069], ["N", 0.3333, 0.1667, 0.4069], ["N", 0.5, 0.5, 0.4069], ["N", 0.6667, 0.8333, 0.4069], ["N", 0.5, 0.0, 0.4069], ["N", 0.6667, 0.3333, 0.4069], ["N", 0.8333, 0.6667, 0.4069], ["N", 0.8333, 0.1667, 0.4069], ["Ga", 0.0, 0.5, 0.3663], ["Ga", 0.1667, 0.8333, 0.3663], ["Ga", 0.0, 0.0, 0.3663], ["Ga", 0.1667, 0.3333, 0.3663], ["Ga", 0.3333, 0.6667, 0.3663], ["Ga", 0.3333, 0.1667, 0.3663], ["Ga", 0.5, 0.5, 0.3663], ["Ga", 0.6667, 0.8333, 0.3663], ["Ga", 0.5, 0.0, 0.3663], ["Ga", 0.6667, 0.3333, 0.3663], ["Ga", 0.8333, 0.6667, 0.3663], ["Ga", 0.8333, 0.1667, 0.3663], ["N", 0.1667, 0.6667, 0.353], ["N", 0.3333, 1.0, 0.353], ["N", 0.1667, 0.1667, 0.353], ["N", 0.3333, 0.5, 0.353], ["N", 0.5, 0.8333, 0.353], ["N", 0.5, 0.3333, 0.353], ["N", 0.6667, 0.6667, 0.353], ["N", 0.8333, 1.0, 0.353], ["N", 0.6667, 0.1667, 0.353], ["N", 0.8333, 0.5, 0.353], ["N", 0.0, 0.8333, 0.353], ["N", 1.0, 0.3333, 0.353], ["H", 0.3333, 1.0, 0.3319], ["H", 0.1667, 0.1667, 0.3319], ["H", 0.3333, 0.5, 0.3319], ["H", 0.5, 0.8333, 0.3319], ["H", 0.6667, 0.6667, 0.3319], ["H", 0.6667, 0.1667, 0.3319], ["H", 0.8333, 0.5, 0.3319], ["H", 0.0, 0.8333, 0.3319], ["H", 1.0, 0.3333, 0.3319], ["Ga", 0.9954, 0.4982, 0.0015], ["Ga", 0.1652, 0.8292, 0.9988], ["Ga", 0.0053, 0.0004, 0.9982], ["Ga", 0.1677, 0.3366, 0.0007], ["Ga", 0.3382, 0.6698, 0.0028], ["Ga", 0.3357, 0.1697, 0.9977], ["Ga", 0.4957, 0.4977, 0.9997], ["Ga", 0.6723, 0.8375, 0.9987], ["Ga", 0.5014, 0.0023, 0.0055], ["Ga", 0.6686, 0.3399, 0.9982], ["Ga", 0.8359, 0.6701, 0.001], ["Ga", 0.8421, 0.1684, 0.9995], ["N", 0.1659, 0.6651, 0.0129], ["N", 0.333, 0.9999, 0.013], ["N", 0.1702, 0.1707, 0.0123], ["N", 0.3323, 0.4997, 0.015], ["N", 0.5077, 0.8398, 0.0143], ["N", 0.5006, 0.3321, 0.0127], ["N", 0.6646, 0.6669, 0.0123], ["N", 0.8403, 0.0027, 0.0133], ["N", 0.6719, 0.1711, 0.0111], ["N", 0.8322, 0.5005, 0.0144], ["N", 0.004, 0.8357, 0.0137], ["N", 0.0011, 0.3349, 0.0139], ["Ga", 0.1659, 0.6667, 0.0537], ["Ga", 0.3315, 0.0002, 0.0538], ["Ga", 0.167, 0.167, 0.053], ["Ga", 0.3331, 0.4989, 0.0544], ["Ga", 0.502, 0.8336, 0.0547], ["Ga", 0.4997, 0.3329, 0.0531], ["Ga", 0.666, 0.6665, 0.0531], ["Ga", 0.835, 0.0002, 0.0533], ["Ga", 0.6692, 0.1693, 0.0535], ["Ga", 0.8328, 0.5001, 0.0541], ["Ga", 0.0005, 0.8342, 0.0536], ["Ga", 0.0006, 0.3335, 0.0541], ["N", 0.0, 0.5, 0.0671], ["N", 0.1667, 0.8333, 0.0671], ["N", 0.0, 0.0, 0.0671], ["N", 0.1667, 0.3333, 0.0671], ["N", 0.3333, 0.6667, 0.0671], ["N", 0.3333, 0.1667, 0.0671], ["N", 0.5, 0.5, 0.0671], ["N", 0.6667, 0.8333, 0.0671], ["N", 0.5, 0.0, 0.0671], ["N", 0.6667, 0.3333, 0.0671], ["N", 0.8333, 0.6667, 0.0671], ["N", 0.8333, 0.1667, 0.0671], ["Ga", 0.0, 0.5, 0.1077], ["Ga", 0.1667, 0.8333, 0.1077], ["Ga", 0.0, 0.0, 0.1077], ["Ga", 0.1667, 0.3333, 0.1077], ["Ga", 0.3333, 0.6667, 0.1077], ["Ga", 0.3333, 0.1667, 0.1077], ["Ga", 0.5, 0.5, 0.1077], ["Ga", 0.6667, 0.8333, 0.1077], ["Ga", 0.5, 0.0, 0.1077], ["Ga", 0.6667, 0.3333, 0.1077], ["Ga", 0.8333, 0.6667, 0.1077], ["Ga", 0.8333, 0.1667, 0.1077], ["N", 0.1667, 0.6667, 0.121], ["N", 0.3333, 1.0, 0.121], ["N", 0.1667, 0.1667, 0.121], ["N", 0.3333, 0.5, 0.121], ["N", 0.5, 0.8333, 0.121], ["N", 0.5, 0.3333, 0.121], ["N", 0.6667, 0.6667, 0.121], ["N", 0.8333, 1.0, 0.121], ["N", 0.6667, 0.1667, 0.121], ["N", 0.8333, 0.5, 0.121], ["N", 0.0, 0.8333, 0.121], ["N", 1.0, 0.3333, 0.121], ["Ga", 0.1667, 0.6667, 0.1615], ["Ga", 0.3333, 1.0, 0.1615], ["Ga", 0.1667, 0.1667, 0.1615], ["Ga", 0.3333, 0.5, 0.1615], ["Ga", 0.5, 0.8333, 0.1615], ["Ga", 0.5, 0.3333, 0.1615], ["Ga", 0.6667, 0.6667, 0.1615], ["Ga", 0.8333, 1.0, 0.1615], ["Ga", 0.6667, 0.1667, 0.1615], ["Ga", 0.8333, 0.5, 0.1615], ["Ga", 0.0, 0.8333, 0.1615], ["Ga", 1.0, 0.3333, 0.1615], ["N", 0.0, 0.5, 0.1748], ["N", 0.1667, 0.8333, 0.1748], ["N", 0.0, 0.0, 0.1748], ["N", 0.1667, 0.3333, 0.1748], ["N", 0.3333, 0.6667, 0.1748], ["N", 0.3333, 0.1667, 0.1748], ["N", 0.5, 0.5, 0.1748], ["N", 0.6667, 0.8333, 0.1748], ["N", 0.5, 0.0, 0.1748], ["N", 0.6667, 0.3333, 0.1748], ["N", 0.8333, 0.6667, 0.1748], ["N", 0.8333, 0.1667, 0.1748], ["Ga", 0.0, 0.5, 0.2154], ["Ga", 0.1667, 0.8333, 0.2154], ["Ga", 0.0, 0.0, 0.2154], ["Ga", 0.1667, 0.3333, 0.2154], ["Ga", 0.3333, 0.6667, 0.2154], ["Ga", 0.3333, 0.1667, 0.2154], ["Ga", 0.5, 0.5, 0.2154], ["Ga", 0.6667, 0.8333, 0.2154], ["Ga", 0.5, 0.0, 0.2154], ["Ga", 0.6667, 0.3333, 0.2154], ["Ga", 0.8333, 0.6667, 0.2154], ["Ga", 0.8333, 0.1667, 0.2154], ["N", 0.1667, 0.6667, 0.2286], ["N", 0.3333, 1.0, 0.2286], ["N", 0.1667, 0.1667, 0.2286], ["N", 0.3333, 0.5, 0.2286], ["N", 0.5, 0.8333, 0.2286], ["N", 0.5, 0.3333, 0.2286], ["N", 0.6667, 0.6667, 0.2286], ["N", 0.8333, 1.0, 0.2286], ["N", 0.6667, 0.1667, 0.2286], ["N", 0.8333, 0.5, 0.2286], ["N", 0.0, 0.8333, 0.2286], ["N", 1.0, 0.3333, 0.2286], ["H", 0.3333, 1.0, 0.2498], ["H", 0.1667, 0.1667, 0.2498], ["H", 0.3333, 0.5, 0.2498], ["H", 0.5, 0.8333, 0.2498], ["H", 0.6667, 0.6667, 0.2498], ["H", 0.6667, 0.1667, 0.2498], ["H", 0.8333, 0.5, 0.2498], ["H", 0.0, 0.8333, 0.2498], ["H", 1.0, 0.3333, 0.2498], ["O", 0.179, 0.838, 0.9607], ["Mg", 0.49, 0.4224, 0.9255], ["Mg", 0.1789, 0.7492, 0.9192], ["O", 0.7168, 0.8687, 0.9621], ["O", 0.4602, 0.2821, 0.6628], ["O", 0.195, 0.958, 0.9128], ["O", 0.6936, 0.5302, 0.918], ["O", 0.7792, 0.4254, 0.8092], ["O", 0.0629, 0.9936, 0.8378], ["O", 0.3048, 0.1959, 0.7333], ["O", 0.6414, 0.0412, 0.9339], ["O", 0.0018, 0.2767, 0.668], ["Ge", 0.3947, 0.2662, 0.7005], ["O", 0.4459, 0.4444, 0.7097], ["Mg", 0.8571, 0.5139, 0.641], ["O", 0.4032, 0.537, 0.9166], ["O", 0.8851, 0.851, 0.7613], ["Ge", 0.383, 0.7539, 0.8102], ["O", 0.8728, 0.0076, 0.9129], ["Mg", 0.3142, 0.6164, 0.8929], ["Ge", 0.7803, 0.3637, 0.8424], ["O", 0.4976, 0.01, 0.6213], ["O", 0.1085, 0.8667, 0.7169], ["Ge", 0.4916, 0.5724, 0.7828], ["O", 0.7601, 0.6878, 0.7103], ["Mg", 0.576, 0.7596, 0.8498], ["O", 0.6702, 0.3703, 0.9605], ["Ge", 0.7851, 0.0196, 0.9426], ["Ge", 0.0013, 0.8389, 0.6317], ["Ge", 0.1789, 0.9907, 0.9474], ["O", 0.6969, 0.8898, 0.7212], ["Ge", 0.5564, 0.4446, 0.642], ["Ge", 0.0337, 0.3986, 0.9413], ["O", 0.1832, 0.4062, 0.8795], ["O", 0.2075, 0.6316, 0.8172], ["Ge", 0.3701, 0.7756, 0.6959], ["O", 0.5169, 0.5942, 0.6531], ["O", 0.9582, 0.0962, 0.7097], ["O", 0.2598, 0.2866, 0.8391], ["O", 0.437, 0.5733, 0.8638], ["O", 0.334, 0.4827, 0.7641], ["Ge", 0.0691, 0.7203, 0.7379], ["O", 0.3254, 0.1279, 0.6212], ["O", 0.3152, 0.6475, 0.6151], ["O", 0.746, 0.1694, 0.712], ["O", 0.3245, 0.9982, 0.6736], ["O", 0.4466, 0.8332, 0.7781], ["O", 0.9086, 0.7529, 0.8787], ["Ge", 0.5256, 0.9561, 0.9065], ["O", 0.4651, 0.8619, 0.8379], ["O", 0.7397, 0.9877, 0.6671], ["O", 0.4545, 0.9186, 0.7189], ["Ge", 0.1086, 0.6377, 0.8455], ["O", 0.1564, 0.3832, 0.7203], ["O", 0.6696, 0.3943, 0.6218], ["Ge", 0.6493, 0.4146, 0.787], ["Ge", 0.3593, 0.1564, 0.7644], ["O", 0.6284, 0.9194, 0.8817], ["O", 0.7926, 0.8691, 0.8542], ["Mg", 0.3332, 0.1027, 0.8878], ["O", 0.6329, 0.8593, 0.6193], ["O", 0.3818, 0.3025, 0.892], ["O", 0.8647, 0.6705, 0.9642], ["Ge", 0.7485, 0.7851, 0.7384], ["O", 0.2245, 0.2223, 0.6819], ["Ge", 0.0041, 0.3242, 0.8772], ["O", 0.7394, 0.4607, 0.8655], ["Ge", 0.0911, 0.2504, 0.6957], ["O", 0.1801, 0.6741, 0.8775], ["O", 0.2008, 0.725, 0.6859], ["O", 0.9383, 0.3104, 0.9111], ["O", 0.4593, 0.8014, 0.6644], ["O", 0.9474, 0.4603, 0.9633], ["O", 0.1638, 0.3787, 0.9619], ["O", 0.2387, 0.5123, 0.6616], ["Ge", 0.8833, 0.7178, 0.7826], ["O", 0.9678, 0.6857, 0.6689], ["O", 0.9687, 0.4333, 0.8522], ["O", 0.1793, 0.5554, 0.929], ["Ge", 0.6739, 0.2476, 0.6916], ["Mg", 0.1662, 0.1422, 0.6412], ["Ge", 0.7844, 0.0419, 0.7011], ["Ge", 0.8125, 0.9947, 0.8789], ["O", 0.6877, 0.542, 0.6688], ["O", 0.8519, 0.6837, 0.6199], ["O", 0.7556, 0.56, 0.7665], ["O", 0.5909, 0.6752, 0.7553], ["O", 0.9981, 0.4682, 0.6232], ["O", 0.5419, 0.2518, 0.7721], ["Mg", 0.5026, 0.0488, 0.8489], ["Ge", 0.8344, 0.5839, 0.6938], ["O", 0.1401, 0.3004, 0.6199], ["O", 0.926, 0.5755, 0.7235], ["O", 0.4839, 0.6684, 0.8108], ["O", 0.6921, 0.1898, 0.844], ["O", 0.3455, 0.0852, 0.8457], ["Mg", 0.5823, 0.6256, 0.6903], ["Ge", 0.0924, 0.4001, 0.6414], ["O", 0.253, 0.1519, 0.7917], ["O", 0.3302, 0.1417, 0.9601], ["O", 0.1383, 0.8169, 0.6192], ["O", 0.8103, 0.4124, 0.6807], ["Ge", 0.146, 0.8522, 0.6816], ["Ge", 0.3316, 0.4894, 0.728], ["Ge", 0.2333, 0.1233, 0.8276], ["O", 0.3207, 0.9835, 0.7646], ["O", 0.6026, 0.1418, 0.6615], ["Ge", 0.8212, 0.5848, 0.8915], ["O", 0.3866, 0.6883, 0.967], ["O", 0.0714, 0.9404, 0.6624], ["O", 0.9369, 0.575, 0.9163], ["Ge", 0.8126, 0.5196, 0.9458], ["O", 0.439, 0.4628, 0.9636], ["O", 0.9204, 0.1578, 0.8632], ["Ge", 0.3353, 0.3929, 0.8683], ["Ge", 0.4317, 0.0982, 0.6458], ["O", 0.4407, 0.4238, 0.6151], ["O", 0.0434, 0.7358, 0.7737], ["O", 0.3807, 0.7992, 0.913], ["Ge", 0.3686, 0.8705, 0.7509], ["O", 0.8003, 0.1585, 0.62], ["O", 0.0233, 0.7201, 0.8333], ["O", 0.8213, 0.7383, 0.8143], ["O", 0.0063, 0.9903, 0.6172], ["O", 0.5291, 0.4587, 0.801], ["Ge", 0.3336, 0.5372, 0.9483], ["Ge", 0.6644, 0.014, 0.6369], ["Ge", 0.3939, 0.6433, 0.6449], ["O", 0.8875, 0.1776, 0.9616], ["O", 0.5462, 0.2564, 0.7113], ["Ge", 0.9322, 0.8184, 0.8437], ["O", 0.2214, 0.7076, 0.7422], ["O", 0.0366, 0.0006, 0.9609], ["O", 0.412, 0.6512, 0.7102], ["O", 0.4889, 0.0697, 0.8893]]}, "definitions": "The barrier for holes is the channel's valence edge less the insulator's, and that for electrons is the insulator's conduction edge less the channel's. By our own rule, the glass's valence edge passes over one filled level for every 20 anions, which in oxides usually puts it 0.2 to 0.7 eV under the highest, and with nitrogen can put it further. Its conduction edge passes over up to as many empty levels that are spread over fewer than ten atoms.", "run_times": ["r²SCAN and HSE06 on the channel's crystal (4 atoms): 11 s on 16 vCPUs (Intel Xeon).", "melt, quench and vibrations of the glass with PET-MAD, 6 runs (112 atoms): 919 to 2,977 s each on 4 vCPUs (AMD EPYC, Intel Xeon).", "r²SCAN relaxation of the glass in the DFT code, 6 runs (112 atoms): 230 to 579 s each on 16 vCPUs (AMD EPYC, Intel Xeon).", "levels of the glass in the DFT code, once with HSE06 and twice with dielectric-dependent PBE0, 6 runs (112 atoms): 541 to 1,096 s each on 16 vCPUs (Intel Xeon).", "melt and quench of the insulator on the channel with PET-MAD, 10 runs (303 atoms): 1,066 to 5,552 s each on 16 vCPUs (AMD EPYC, Intel Xeon).", "r²SCAN relaxation of the stack in the DFT code, 10 runs (393 atoms): 546 to 1,120 s each on 16 vCPUs (Intel Xeon)."]}